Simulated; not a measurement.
{"formula": "Ba2CoAgN", "space_group": "P4/mmm", "property": "relaxed structure and formation energy", "method": {"name": "r²SCAN", "program": "dft", "known_error": "On magnetic metals in our tests, it missed measured formation enthalpies by 0.08 eV per atom and volumes by 2% on average. Its competing phases and elements may have used any of our builds. Put on one zero, their energies agreed within 0.13 meV per atom in nine of ten, but about one magnetic run in fifty ended in another state."}, "notes": ["A learned potential took the relaxation's first steps, and DFT finished it. No distortion of lower symmetry was looked for, except any that an order of spins or orbitals brings, so the crystal may be unstable against one.", "The hull is built from a list of measured and predicted phases of these elements, in the same method. Most of those were relaxed by a learned potential and then loosely by DFT, which in a few left the potential's cell as it was.", "In our tests the cohesive energies of 22 transition metals missed by 0.4 eV per atom on average, and a compound carries its elements' errors in proportion.", "The states at the Fermi level are averaged over about 0.1 eV.", "Our list of phases has no other structure of this formula, so none was compared.", "r²SCAN can give a metal moments that are too large, or that the real one lacks, and can choose the wrong order."], "values": {"formation_energy_eV_per_atom": -0.396, "energy_above_hull_meV_per_atom": 43, "cohesive_energy_eV_per_atom": 3.69, "band_gap_eV": 0.0, "states_at_fermi_level_per_eV_per_atom": 0.46, "unenhanced_sommerfeld_coefficient_mJ_per_K2_per_mol_of_atoms": 1.07, "density_g_per_cm3": 6.25, "volume_Å3_per_atom": 24.2, "magnetic_order": "antiferromagnetic", "kind_of_order_is_decided_in_this_method": true, "net_moment_μB_per_formula_unit": 0.0, "dimensions_of_bonding": 3, "is_polar": false, "nearest_neighbours_Å": {"Co–N": 1.79, "Ba–N": 2.91, "Ba–Ag": 3.41}, "neighbours": {"Ba": "2 N at 2.91 Å (180° apart), 4 Co at 3.41 Å and 4 Ag at 3.41 Å", "Co": "2 N at 1.79 Å (180° apart) and 8 Ba at 3.41 Å", "Ag": "8 Ba at 3.41 Å and 2 Ag at 3.58 Å", "N": "2 Co at 1.79 Å (180° apart) and 4 Ba at 2.91 Å [NCo₂Ba₄ octahedron]"}, "shortest_distances_of_other_pairs_Å": {"Ba–Ba": 3.58, "Co–Co": 3.58}, "lowest_mixture_of_other_formulas": [{"formula": "BaCoN", "space_group": "Pnma", "share_of_atoms": 0.6, "formation_energy_eV_per_atom": -0.553, "structure_is_from": "the Materials Project"}, {"formula": "BaAg", "space_group": "Pnma", "share_of_atoms": 0.4, "formation_energy_eV_per_atom": -0.267, "structure_is_from": "the Materials Project"}], "energy_above_that_mixture_meV_per_atom": 43}, "structure": {"cell": {"a": 5.815, "c": 3.578}, "sites": [["Ba", "2e", 0, 0.5, 0.5], ["Co", "1a", 0, 0, 0], ["Ag", "1c", 0.5, 0.5, 0], ["N", "1b", 0, 0, 0.5]], "relaxed_in": "r²SCAN", "before_relaxation": {"source": "a calculated one from the Alexandria database", "space_group": "P4/mmm", "cell": {"a": 5.855, "c": 3.582}, "sites": [["Ba", "2e", 0, 0.5, 0.5], ["Co", "1a", 0, 0, 0], ["Ag", "1c", 0.5, 0.5, 0], ["N", "1b", 0, 0, 0.5]]}}, "notes_on_the_results": {"notes": ["The formation energy is relative to bcc Ba, ferromagnetic fcc Co (lower in r²SCAN than its usual form), fcc Ag and N₂ molecules."]}, "run_times": {"relaxation_and_ground_state": ["The learned potential PET-OMat, first guess at the structure, which DFT may not use (5 atoms): 12 s on 4 vCPUs (AMD EPYC).", "r²SCAN single point, 14 runs: from 9 s (5 atoms, 252 k-points, light settings) to 45 s (10 atoms, 160 k-points, spin-polarised, light settings) on 4 vCPUs (Intel Xeon), summing to 4.4 min.", "r²SCAN single point, 3 runs (spin-polarised): from 11 s to 22 s (both of those: 10 atoms, 360 k-points) on 16 vCPUs (Intel Xeon), summing to 53 s.", "r²SCAN relaxation, 4 runs (5 atoms, spin-polarised): from 28 s to 74 s (both of those: 350 k-points, 4 steps) on 4 vCPUs (Intel Xeon), summing to 3.4 min.", "r²SCAN relaxation, 2 runs (10 atoms, spin-polarised, 5 steps): 18 s (192 k-points) and 19 s (160 k-points) on 16 vCPUs (Intel Xeon).", "r²SCAN single point with band energies (10 atoms, 360 k-points, bands at 100 k-points, spin-polarised): 29 s on 16 vCPUs (Intel Xeon).", "Together these used 64 vCPU-minutes."]}}